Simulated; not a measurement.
{"formula": "Sr2MgWO6", "space_group": "I4/m", "property": "point defect", "of": {"defect": "Al on Mg's site"}, "method": {"name": "r²SCAN supercell at one k-point, searched from several starting structures in PBEsol, corrected for its size, and set against HSE06's band edges", "program": "VASP 6.6.1, with our DFT code for the band edges and the permittivity, and pydefect 0.10.1 for the correction", "known_error": "Twenty donors' levels were 0.15 eV from measured ones on average, but the seven deeper than 0.1 eV were 0.4 off and the worst 1.4; formation energies were 0.5 eV off for Schottky and Frenkel pairs, nearly all in halides, and a like calculation of neutral oxygen vacancies was 0.8 eV off."}, "notes": ["Charges from +1 to −1 were calculated, in a supercell of 60 atoms whose images lie 9.7 Å apart. There, at one mean-value k-point, away from Γ, VASP relaxed nine defect structures with PBEsol, and then, with r²SCAN, the best at each charge that the defect held. A relaxation stops, often at its first step in the second functional, once it is predicted to gain under 4 meV more in the first or 8 meV in the second, and that gain is counted. One that runs out of steps may have up to 50 meV left. The size correction (after Kumagai and Oba) uses a static permittivity of 19 to 22 by axis.", "Only the nearest neighbours are listed, so longer bonds may be left out. In such a compound of W, HSE06's gap may be too wide as well as too narrow, and the levels' depths err with it. The edges' error also passes into the formation energies of charged states, and of those with a shallow or localised carrier.", "The remaining notes are on the crystal's structure and ground state.", "In a wide-gap oxide of Ti, V, Nb, Ta, Mo or W, the gap in r²SCAN is typically 0 to 15% below the measured edge of absorption, by our tests."], "caution": "Some of these results are doubtful; see the notes after them.", "values": {"host_band_gap_eV": 4.46, "stable_charges": [1, 0], "further_charges_may_be_stable": true, "transition_levels": [{"charges": "+1/0", "above_valence_band_eV": 3.84, "below_conduction_band_eV": 0.62, "kind": "electron localised at the defect"}], "formation_energy_with_fermi_level_at_valence_band_top_eV": {"+1": -3.51, "0": 0.33}, "formation_energy_with_fermi_level_in_mid_gap_eV": -1.28, "growth_for_these_energies": {"favours_the_defect": "most", "chemical_potentials_from_elements_at_0_K_eV": {"Al": -3.01, "Mg": -2.79}, "in_equilibrium_with": ["elemental W", "solid Sr₂WO₅ from our own calculations", "solid SrWO₄ from the Materials Project", "solid Sr₃Al₂WO₉ from Alexandria"]}, "unpaired_electrons": {"+1": 0, "0": 1}, "capture_of_a_carrier": {"charge_before": 0, "captures": "hole", "zero_phonon_line_eV": 3.84, "relaxation_energy_eV": 0.9, "mean_phonon_energy_meV": 80, "huang_rhys_factor": 11.2, "classical_barrier_to_nonradiative_capture_eV": 2.39, "emission_peak_if_radiative_eV": 2.94, "emission_width_at_300_K_eV": 0.66}}, "structure": {"cell": {"a": 5.57, "c": 7.971}, "sites": [["Sr", "4d", 0, 0.5, 0.25], ["Mg", "2a", 0, 0, 0], ["W", "2b", 0, 0, 0.5], ["O", "4e", 0, 0, 0.259], ["O", "8h", 0.2238, 0.2946, 0]], "relaxed_in": "r²SCAN", "starting_structure": "a calculated one from the Materials Project"}, "ground_state": {"method": "r²SCAN", "program": "our DFT code", "energy_above_hull_meV_per_atom": 0, "magnetic_order": "none"}, "notes_on_the_results": {"notes": ["Aligned by the mean electrostatic potential, HSE06's valence-band top lies 0.74 eV below r²SCAN's, and its conduction-band bottom 0.38 eV above r²SCAN's, whose gap is 3.34 eV with the supercell's settings. These values leave out spin–orbit coupling, which narrows the ground state's gap by 0.02 eV. Unless it is said below, a deep level stays put while those edges move, so its depth changes by that edge's shift.", "At the level (+1/0) the electron is localised on a single W (one with 6 O neighbours). Its energy is taken from the orbital that it fills, in the distorted cell with that orbital empty, since r²SCAN would spread it out, and moves with the conduction-band bottom from r²SCAN to HSE06. It isn't known whether the defect can turn negative, since no starting structure put a second electron into the first one's distortion.", "At a charge of +1, it has 6 O at 1.94 to 1.97 Å, where Mg had 6 O at 2.06 Å. At a charge of 0 the defect has the localised electron. 71% of its orbital is on one W, with 13% in all on two O nearby. The W's 6 bonds to O, of 1.91 to 2.00 Å, lengthen by between 0.00 and 0.07 Å.", "At a charge of 0 the defect can capture a hole from the valence-band top, which frees 3.84 eV. The atoms then move, by 2.0 amu^½ Å in mass-weighted distance, and give 0.90 eV to phonons, so the emission peaks at 2.94 eV. Of that relaxation, 0.37 eV is the correction for the cell's size, mostly for the ions' polarisation beyond it. The motion and its forces are only those within the cell. By the forces that set off that motion, the phonons' mean energy is 80 meV, and so the Huang–Rhys factor is 11. That makes the band 0.63 eV wide at half its height in the cold, and 0.66 eV at 300 K. The two states' parabolas cross 2.4 eV up, which is the classical barrier to capture without light. Any error in HSE06's gap passes into these energies. Stiff modes rule the phonons' mean energy, so the Huang–Rhys factor is a lower bound. The hole is taken from its band's edge, though by this method it first traps itself in this crystal, by 0.57 eV, which would lower the zero-phonon line by as much. In our tests in GaN, this method's emission peaks were 0.15 to 0.9 eV too low.", "At a charge of −1 the extra electrons spread widely from each of the search's usual starting structures that settled in PBEsol, whose conduction band lies too low. A DX centre isn't ruled out.", "By this method an electron also traps itself in the perfect crystal, by 0.40 eV, so no more than the rest of its depth binds it to the defect.", "O₂ is taken as no richer than at 1000 K and 1 bar, and all else is at 0 K. With the Fermi level less than 3.51 eV above the valence-band top its energy is below zero, so it would form until it had pushed the Fermi level back."]}, "run_times": {"this_property": ["Our DFT code, HSE06 single point with band energies (10 atoms, 4×4×4 k-mesh, bands at 5 k-points): 20 s on 16 vCPUs (AMD EPYC).", "Our DFT code, r²SCAN single point with band energies (10 atoms, 6×6×6 k-mesh, bands at 4 k-points): 6 s on 4 vCPUs (AMD EPYC).", "Our DFT code, r²SCAN DFPT Γ-point phonons, permittivity and Born charges with their ground state (10 atoms, 4×4×4 k-mesh, further k-points of its own for the field's response): 9 s on 16 vCPUs (AMD EPYC).", "pydefect, finite-size charge corrections, 16 runs: 2 to 4 s each on 4 vCPUs (AMD EPYC), summing to 44 s.", "Its runs, timed or not, include those on the perfect crystal, and any on an element, but not those behind its hull of competing phases."]}}